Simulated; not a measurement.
{"title": "Electromigration: the electrons' wind on dissolved Mg as it jumps into a vacancy of W", "method": "Plane-wave PAW DFT, at 570 eV with a Fermi–Dirac smearing of 0.1 eV and no spin–orbit coupling, in a cell of 64 sites at the cold lattice. r²SCAN relaxed this named jump's ends, from shaken starts, and its path, by a nudged elastic band of five images, and searched its start and top for lower electronic states. Other routes through the crystal weren't searched here. On a spline through that band, and with no further relaxation, 9 images (half of them by symmetry) gave self-consistent Hamiltonians on 5×5×5 k-points, which the program projected on s, p and d orbitals on 2×2×2. The highest energy is that of a parabola through the top three. The wind is from our own script, and not from that program. It sets each Hamiltonian into the infinite crystal, solves for the scattered waves at the Fermi level (broadened by 0.06 eV) to all orders, fills them as a current would with one relaxation time for all, and sums their work on the atom and its yielding neighbours. Between images it interpolates the Hamiltonians by a cubic, and takes more points of that wherever the force peaks. PBEsol, RPBE and LAK take the same path, scaled to each one's own volume of the crystal, and start from the same spin state. This is a jump in the bulk, whereas atoms in a thin line mostly move along its boundaries and faces. LAK's energies aren't given.", "our tests": "From cells of 64 sites to ones of 108 or 125, r²SCAN's K changed by 1 to 11% for the own atoms of Al, Cu and Mo, by 9 µΩ·cm (over half of a value near zero) for Rh's, and by 40% for Ni in NiAl. From about 100 sites to twice as many, it changed by 7% for that jump and by 4% for one of Al in CuAl2. Twice as many images changed it by 2% or less for Mn in Cu and Nb in Al3Nb, by 3 and 12 µΩ·cm (17% and nearly all, of values near zero) for Ir in IrAl and Rh in RhSi, and by 6 to 48% for Co in Cu, Rh, Ir, W and Co2Si, whose electronic state seems to switch on the way. A band of 11 images changed it by at most 5% in five crooked jumps, and twice the broadening raised Mo's by 11%. On unrelaxed jumps in PBEsol, a rough second route through the program's own linear response gave the force at the top within about 15% in Cu and Al and 35% in Mo. The single relaxation time is untested, and matters most where electrons and holes nearly cancel.", "lab check": "This method missed its lab check. Against 14 firmly measured effective charges times resistivities, nearly all in noble or simple metals, the main method had the wrong sign in 1 (sodium, whose cold cell distorted), and erred by a factor of 1.7 on average, with a wrong sign counted as tenfold. Against 14 less certain ones it had the wrong sign in 4, and the factor was 3.3. In transition metals its sign was wrong in 3 of 4. Most measurements include the direct force, and laboratories differ severalfold. We found none for Ru, Mo, Rh, Ir, W or a compound.", "host": {"formula": "W", "structure": "bcc", "space group": "Im-3m (229)", "a, b and c in r²SCAN, Å": [3.169, 3.169, 3.169]}, "jump": {"sites": "from the W site to another", "length, Å": 2.74, "in units of a, b and c": [0.5, 0.5, 0.5]}, "result": {"about": "K is the current's work over the whole jump, divided by the jump's length, the charge e and the current density. It's negative where the atom is pushed along the electrons' flow, towards the anode, and K over the metal's resistivity is the wind's part of this jump's effective charge Z*. The field's direct force isn't in it. An element's measured Z* combines all the jumps that carry it through the crystal, and a solute's also has the flow of vacancies around it.", "the wind's coefficient K, in µΩ·cm, for a current along the jump": {"r²SCAN": 1, "PBEsol": 8, "RPBE": 4, "LAK": -9}, "K with the Fermi level 0.05 eV lower and higher, in r²SCAN": [-2, 5], "direction": "The direction is uncertain, as a value lies within 20 µΩ·cm of zero or changes sign with the Fermi level. K's real sign may be the opposite, since this method often had the wrong sign against the few, uncertain measurements in transition metals.", "the size of its mean force at 10 MA/cm², in r²SCAN, eV/µm": 0.001, "the highest energy over the start, with no current, eV": {"r²SCAN": 0.68, "PBEsol": 0.63, "RPBE": 0.59}, "rates": {"about": "The common logarithm of (kT/h) exp(−E/kT), per second, for this jump once the vacancy is there, with the highest energy as E. The prefactor is assumed, so it may be a power of ten or two off. In our tests, larger cells changed such barriers by up to 7%, or by up to about 2.5 powers of ten at 105 °C.", "105 °C": {"r²SCAN": 3.8, "PBEsol": 4.5, "RPBE": 5.0}, "400 °C": {"r²SCAN": 8.1, "PBEsol": 8.4, "RPBE": 8.7}}}, "along the path, in r²SCAN": {"the atom's progress along the jump at each image, Å": [0.19, 0.48, 0.77, 1.07, 1.37, 1.67, 1.97, 2.27, 2.56], "energy at each image, eV": [0.0, 0.12, 0.38, 0.6, 0.68, 0.6, 0.38, 0.12, 0.0], "K in each stretch between images, µΩ·cm": [39, 6, -17, -23, -23, -17, 6, 39], "its nearest atoms in r²SCAN, Å": {"at the start": ["3 W at 2.75", "1 W at 2.81", "2 W at 2.82", "1 W at 2.95", "3 W at 3.04", "3 W at 3.25"], "at the top": ["6 W at 2.70"]}, "the whole defect's resistivity, µΩ·cm per at.%": {"by our script, with Ziman's formula, along the jump": {"at the start": 17.6, "at the middle image": 18.6}}}, "series": ["The electrons' wind on dissolved Mg in conductors for wiring", "The electrons' wind on atoms that jump 2.74 Å into a vacancy of W"], "structures, in r²SCAN": {"crystal": {"primitive vectors, Å": [[-1.5845, 1.5845, 1.5845], [1.5845, -1.5845, 1.5845], [1.5845, 1.5845, -1.5845]], "atoms, Å": ["W 0 0 0"], "supercell, in primitive vectors": [[4, 0, 0], [0, 4, 0], [0, 0, 4]]}, "the jump's two sites, Å": [[0.0, 0.0, 0.0], [1.5845, 1.5845, 1.5845]], "the atom and its nearest at the start, from its first site": ["Mg 0.109 0.109 0.109", "W -1.622 1.62 1.619", "W 1.62 1.621 -1.623", "W 1.622 -1.622 1.621", "W 1.604 -1.578 -1.577", "W -1.578 -1.578 1.605", "W -1.58 1.604 -1.579", "W -1.594 -1.595 -1.594", "W 0.011 0.009 3.145", "W 3.145 0.009 0.011", "W 0.008 3.146 0.008", "W -3.136 0 -0.001", "W -0.001 -0.001 -3.136", "W -0.001 -3.136 0", "W 3.14 3.14 0.014", "W 0.013 3.141 3.14", "W 3.142 0.013 3.143"], "the atom and its nearest at the top, from its first site": ["Mg 0.792 0.792 0.792", "W 3.226 -0.035 -0.033", "W -1.642 1.619 1.618", "W 1.619 1.62 -1.642", "W -0.035 -0.035 3.226", "W 1.622 -1.642 1.621", "W -0.037 3.226 -0.036", "W -1.54 -1.54 1.573", "W 3.124 3.124 0.011", "W 0.012 3.124 3.124", "W 1.573 -1.54 -1.539", "W -1.542 1.573 -1.542", "W 3.126 0.012 3.126", "W 1.584 4.722 1.582", "W 0.001 -3.138 0.002", "W -3.138 0.001 0.001", "W 4.723 1.583 1.584", "W 1.584 1.583 4.723", "W 0 0.001 -3.139", "W -1.577 -1.577 -1.576", "W 3.162 3.162 3.161"]}, "run_times": ["r²SCAN relaxation of the perfect crystal (1 atoms): 5 s on 8 vCPUs (AMD EPYC).", "r²SCAN relaxations and nudged elastic band in the DFT code (63 atoms): 3,026 s on 16 vCPUs (AMD EPYC).", "r²SCAN single points along a jump, with their models in local orbitals, in the DFT code (63 atoms): 1,205 s on 16 vCPUs (Intel Xeon).", "PBEsol stresses of the perfect crystal, for its volume, in the DFT code (1 atoms): 7 s on 8 vCPUs (AMD EPYC).", "PBEsol single points along a jump, with their models in local orbitals, in the DFT code (63 atoms): 792 s on 16 vCPUs (Intel Xeon 6975P-C).", "RPBE stresses of the perfect crystal, for its volume, in the DFT code (1 atoms): 7 s on 8 vCPUs (AMD EPYC).", "RPBE single points along a jump, with their models in local orbitals, in the DFT code (63 atoms): 891 s on 16 vCPUs (Intel Xeon 6975P-C).", "LAK stresses of the perfect crystal, for its volume, in the DFT code (1 atoms): 7 s on 8 vCPUs (AMD EPYC).", "LAK single points along a jump, with their models in local orbitals, in the DFT code (63 atoms): 1,386 s on 16 vCPUs (AMD EPYC 9755).", "r²SCAN residual resistivity in the DFT code (63 atoms): 132 s on 16 vCPUs (Intel Xeon)."]}